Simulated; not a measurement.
{"material": "amorphous Y₀.₈Zr₀.₂O₁.₁₆N₀.₂₉ on 4H-SiC", "family": "amorphous insulators on GaN and silicon carbide", "design": {"channel": "4H-SiC", "host": "Y", "guest": "Zr", "share": 0.2, "nitrogen": 0.2}, "what": "one periodic stack of amorphous Y₀.₈Zr₀.₂O₁.₁₆N₀.₂₉ and 4H-SiC(0001), with two interfaces", "formula": "Y32Zr8C120H24N14O55Si120", "method": "Quenched from the melt with the learned potential PET-MAD, and partly relaxed in r²SCAN with the channel's inner planes held. The barriers use this stack's line-up, HSE06 edges for the channel, and dielectric-dependent PBE0 edges for the vibrating glass. The channel is two mirrored halves, whose backs are capped with hydrogen and face each other across a gap.", "check_against_measurements": {"summary": "Barriers for holes were compared with 18 photoemission values from three groups, mostly of simple oxides on GaN. A change of insulator within one group's values was 0.63 eV off, against 1.03 eV for predicting no change, but among the metal oxides alone it was hardly better than predicting no change. Barriers for electrons failed the same check (1.6 eV off, no better than no change), and oxynitrides, the interface's own dipole and the other properties are unchecked.", "properties": {"barrier for holes": {"bar": "missed, with an error in a change of 0.63 eV, where 0.5 was allowed and predicting no change gives 1.03", "least_change_taken_as_resolved": "0.65 eV"}}, "failed": {"barrier for electrons": "an error in a change of 1.63 eV, against a bar of 0.50 and 1.60 for predicting no change"}}, "known_limit": "Against 12 measured cases on GaN and SiC, ten of this method's conduction edges were within about 0.8 eV, as often high as low. MgO's was about 3 eV too low, and that of an oxide of Al and Ti 1.5 eV too high. So a change in the barrier for electrons between insulators was no better than predicting none.", "caveats": ["By our own rule, a cell is partly crystallised if its cations' strongest Bragg peak is over half a perfect crystal's. Glassy ones have 0.15 to 0.4 of it, and some lie between.", "The hybrid's gaps of these glasses can miss those of real films by about 2 eV either way. Silica's is 9.9 eV against a measured 8.9 (Afanas'ev and Stesmans, 2000), and MgO's barriers on GaN are 2.3 eV for holes and 0.1 for electrons, against a measured 1.2 and 2.8 (Supardan and colleagues, 2019)."], "quench_ps": 14.1, "partly_crystallised": false, "strongest_bragg_peak_of_the_cations": 0.304, "barriers_ev": {"electrons": -0.44, "holes": 1.296}, "r2scan_gap_at_one_k_point_ev": 1.863, "largest_force_left_ev_angstrom": 0.121, "structure_from_learned_potential": {"lattice_angstrom": [[9.228, 5.328, 0.0], [-9.228, 5.328, 0.0], [0.0, 0.0, 47.519]], "sites_fractional": [["Si", 0.0037, 0.5016, 0.5772], ["Si", 0.1664, 0.8342, 0.577], ["Si", 1.0, 0.0025, 0.5799], ["Si", 0.1683, 0.3361, 0.5767], ["Si", 0.3334, 0.6688, 0.5753], ["Si", 0.3327, 0.1656, 0.5763], ["Si", 0.4987, 0.5009, 0.5779], ["Si", 0.6656, 0.8327, 0.5767], ["Si", 0.4992, 0.9969, 0.5764], ["Si", 0.6635, 0.3282, 0.5773], ["Si", 0.8349, 0.666, 0.5766], ["Si", 0.833, 0.1652, 0.5761], ["C", 0.1664, 0.6682, 0.5633], ["C", 0.3333, 0.9989, 0.5635], ["C", 0.1657, 0.1667, 0.5641], ["C", 0.3341, 0.5018, 0.5633], ["C", 0.501, 0.8329, 0.5629], ["C", 0.4999, 0.3341, 0.564], ["C", 0.6674, 0.6664, 0.5641], ["C", 0.8334, 0.9987, 0.5642], ["C", 0.6658, 0.1646, 0.5632], ["C", 0.8332, 0.4975, 0.5644], ["C", 0.0002, 0.8354, 0.5644], ["C", 0.9998, 0.3337, 0.5637], ["Si", 0.1663, 0.667, 0.5236], ["Si", 0.3332, 0.9997, 0.5238], ["Si", 0.1661, 0.1663, 0.5242], ["Si", 0.3335, 0.5, 0.5237], ["Si", 0.5005, 0.8334, 0.5234], ["Si", 0.5, 0.3338, 0.524], ["Si", 0.6667, 0.6665, 0.524], ["Si", 0.8336, 0.9995, 0.5241], ["Si", 0.6665, 0.1664, 0.5237], ["Si", 0.8333, 0.4993, 0.5241], ["Si", 0.0001, 0.8342, 0.5243], ["Si", 0.9999, 0.3334, 0.5239], ["C", 0.1667, 0.5, 0.5106], ["C", 0.3333, 0.8333, 0.5106], ["C", 0.1667, 1.0, 0.5106], ["C", 0.3333, 0.3333, 0.5106], ["C", 0.5, 0.6667, 0.5106], ["C", 0.5, 0.1667, 0.5106], ["C", 0.6667, 0.5, 0.5106], ["C", 0.8333, 0.8333, 0.5106], ["C", 0.6667, 1.0, 0.5106], ["C", 0.8333, 0.3333, 0.5106], ["C", 0.0, 0.6667, 0.5106], ["C", 0.0, 0.1667, 0.5106], ["Si", 0.1667, 0.5, 0.4707], ["Si", 0.3333, 0.8333, 0.4707], ["Si", 0.1667, 1.0, 0.4707], ["Si", 0.3333, 0.3333, 0.4707], ["Si", 0.5, 0.6667, 0.4707], ["Si", 0.5, 0.1667, 0.4707], ["Si", 0.6667, 0.5, 0.4707], ["Si", 0.8333, 0.8333, 0.4707], ["Si", 0.6667, 1.0, 0.4707], ["Si", 0.8333, 0.3333, 0.4707], ["Si", 0.0, 0.6667, 0.4707], ["Si", 0.0, 0.1667, 0.4707], ["C", 0.1667, 0.6667, 0.4575], ["C", 0.3333, 0.0, 0.4575], ["C", 0.1667, 0.1667, 0.4575], ["C", 0.3333, 0.5, 0.4575], ["C", 0.5, 0.8333, 0.4575], ["C", 0.5, 0.3333, 0.4575], ["C", 0.6667, 0.6667, 0.4575], ["C", 0.8333, 0.0, 0.4575], ["C", 0.6667, 0.1667, 0.4575], ["C", 0.8333, 0.5, 0.4575], ["C", 0.0, 0.8333, 0.4575], ["C", 0.0, 0.3333, 0.4575], ["Si", 0.1667, 0.6667, 0.4177], ["Si", 0.3333, 0.0, 0.4177], ["Si", 0.1667, 0.1667, 0.4177], ["Si", 0.3333, 0.5, 0.4177], ["Si", 0.5, 0.8333, 0.4177], ["Si", 0.5, 0.3333, 0.4177], ["Si", 0.6667, 0.6667, 0.4177], ["Si", 0.8333, 0.0, 0.4177], ["Si", 0.6667, 0.1667, 0.4177], ["Si", 0.8333, 0.5, 0.4177], ["Si", 0.0, 0.8333, 0.4177], ["Si", 0.0, 0.3333, 0.4177], ["C", 1.0, 0.5, 0.4046], ["C", 0.1667, 0.8333, 0.4046], ["C", 0.0, 0.0, 0.4046], ["C", 0.1667, 0.3333, 0.4046], ["C", 0.3333, 0.6667, 0.4046], ["C", 0.3333, 0.1667, 0.4046], ["C", 0.5, 0.5, 0.4046], ["C", 0.6667, 0.8333, 0.4046], ["C", 0.5, 1.0, 0.4046], ["C", 0.6667, 0.3333, 0.4046], ["C", 0.8333, 0.6667, 0.4046], ["C", 0.8333, 0.1667, 0.4046], ["Si", 1.0, 0.5, 0.3648], ["Si", 0.1667, 0.8333, 0.3648], ["Si", 0.0, 0.0, 0.3648], ["Si", 0.1667, 0.3333, 0.3648], ["Si", 0.3333, 0.6667, 0.3648], ["Si", 0.3333, 0.1667, 0.3648], ["Si", 0.5, 0.5, 0.3648], ["Si", 0.6667, 0.8333, 0.3648], ["Si", 0.5, 1.0, 0.3648], ["Si", 0.6667, 0.3333, 0.3648], ["Si", 0.8333, 0.6667, 0.3648], ["Si", 0.8333, 0.1667, 0.3648], ["C", 0.1667, 0.6667, 0.3515], ["C", 0.3333, 0.0, 0.3515], ["C", 0.1667, 0.1667, 0.3515], ["C", 0.3333, 0.5, 0.3515], ["C", 0.5, 0.8333, 0.3515], ["C", 0.5, 0.3333, 0.3515], ["C", 0.6667, 0.6667, 0.3515], ["C", 0.8333, 0.0, 0.3515], ["C", 0.6667, 0.1667, 0.3515], ["C", 0.8333, 0.5, 0.3515], ["C", 0.0, 0.8333, 0.3515], ["C", 0.0, 0.3333, 0.3515], ["H", 0.1667, 0.6667, 0.329], ["H", 0.3333, 0.0, 0.329], ["H", 0.1667, 0.1667, 0.329], ["H", 0.3333, 0.5, 0.329], ["H", 0.5, 0.8333, 0.329], ["H", 0.5, 0.3333, 0.329], ["H", 0.6667, 0.6667, 0.329], ["H", 0.8333, 0.0, 0.329], ["H", 0.6667, 0.1667, 0.329], ["H", 0.8333, 0.5, 0.329], ["H", 0.0, 0.8333, 0.329], ["H", 0.0, 0.3333, 0.329], ["Si", 0.0032, 0.5094, 0.0007], ["Si", 0.168, 0.8373, 0.0007], ["Si", 0.0036, 0.0044, 0.0019], ["Si", 0.1677, 0.3409, 0.9972], ["Si", 0.336, 0.6724, 0.9984], ["Si", 0.3299, 0.1717, 0.9993], ["Si", 0.5012, 0.5055, 0.9992], ["Si", 0.6659, 0.8378, 0.9995], ["Si", 0.5009, 0.0059, 0.0005], ["Si", 0.667, 0.3354, 0.9991], ["Si", 0.8363, 0.6712, 0.9999], ["Si", 0.8329, 0.1708, 0.0005], ["C", 0.1705, 0.6724, 0.0134], ["C", 0.3335, 0.0055, 0.013], ["C", 0.1665, 0.1736, 0.0132], ["C", 0.3341, 0.5043, 0.0123], ["C", 0.5015, 0.8382, 0.0128], ["C", 0.4999, 0.3367, 0.0122], ["C", 0.6685, 0.6721, 0.0126], ["C", 0.8337, 0.0029, 0.0129], ["C", 0.6675, 0.1706, 0.0136], ["C", 0.8333, 0.5032, 0.0131], ["C", 0.0016, 0.8366, 0.0139], ["C", 0.0008, 0.3388, 0.0123], ["Si", 0.1676, 0.6675, 0.053], ["Si", 0.3333, 0.0011, 0.0529], ["Si", 0.1671, 0.1687, 0.0529], ["Si", 0.3331, 0.5004, 0.0522], ["Si", 0.5002, 0.8337, 0.0527], ["Si", 0.4998, 0.3338, 0.0524], ["Si", 0.6667, 0.6676, 0.0527], ["Si", 0.833, 0.0002, 0.0531], ["Si", 0.6668, 0.1676, 0.0531], ["Si", 0.833, 0.5003, 0.0529], ["Si", 0.0002, 0.8336, 0.0534], ["Si", 0.0006, 0.3344, 0.0525], ["C", 0.1667, 0.5, 0.0661], ["C", 0.3333, 0.8333, 0.0661], ["C", 0.1667, 1.0, 0.0661], ["C", 0.3333, 0.3333, 0.0661], ["C", 0.5, 0.6667, 0.0661], ["C", 0.5, 0.1667, 0.0661], ["C", 0.6667, 0.5, 0.0661], ["C", 0.8333, 0.8333, 0.0661], ["C", 0.6667, 1.0, 0.0661], ["C", 0.8333, 0.3333, 0.0661], ["C", 0.0, 0.6667, 0.0661], ["C", 0.0, 0.1667, 0.0661], ["Si", 0.1667, 0.5, 0.106], ["Si", 0.3333, 0.8333, 0.106], ["Si", 0.1667, 1.0, 0.106], ["Si", 0.3333, 0.3333, 0.106], ["Si", 0.5, 0.6667, 0.106], ["Si", 0.5, 0.1667, 0.106], ["Si", 0.6667, 0.5, 0.106], ["Si", 0.8333, 0.8333, 0.106], ["Si", 0.6667, 1.0, 0.106], ["Si", 0.8333, 0.3333, 0.106], ["Si", 0.0, 0.6667, 0.106], ["Si", 0.0, 0.1667, 0.106], ["C", 0.1667, 0.6667, 0.1192], ["C", 0.3333, 0.0, 0.1192], ["C", 0.1667, 0.1667, 0.1192], ["C", 0.3333, 0.5, 0.1192], ["C", 0.5, 0.8333, 0.1192], ["C", 0.5, 0.3333, 0.1192], ["C", 0.6667, 0.6667, 0.1192], ["C", 0.8333, 0.0, 0.1192], ["C", 0.6667, 0.1667, 0.1192], ["C", 0.8333, 0.5, 0.1192], ["C", 0.0, 0.8333, 0.1192], ["C", 0.0, 0.3333, 0.1192], ["Si", 0.1667, 0.6667, 0.159], ["Si", 0.3333, 0.0, 0.159], ["Si", 0.1667, 0.1667, 0.159], ["Si", 0.3333, 0.5, 0.159], ["Si", 0.5, 0.8333, 0.159], ["Si", 0.5, 0.3333, 0.159], ["Si", 0.6667, 0.6667, 0.159], ["Si", 0.8333, 0.0, 0.159], ["Si", 0.6667, 0.1667, 0.159], ["Si", 0.8333, 0.5, 0.159], ["Si", 0.0, 0.8333, 0.159], ["Si", 0.0, 0.3333, 0.159], ["C", 1.0, 0.5, 0.1721], ["C", 0.1667, 0.8333, 0.1721], ["C", 0.0, 0.0, 0.1721], ["C", 0.1667, 0.3333, 0.1721], ["C", 0.3333, 0.6667, 0.1721], ["C", 0.3333, 0.1667, 0.1721], ["C", 0.5, 0.5, 0.1721], ["C", 0.6667, 0.8333, 0.1721], ["C", 0.5, 1.0, 0.1721], ["C", 0.6667, 0.3333, 0.1721], ["C", 0.8333, 0.6667, 0.1721], ["C", 0.8333, 0.1667, 0.1721], ["Si", 1.0, 0.5, 0.2119], ["Si", 0.1667, 0.8333, 0.2119], ["Si", 0.0, 0.0, 0.2119], ["Si", 0.1667, 0.3333, 0.2119], ["Si", 0.3333, 0.6667, 0.2119], ["Si", 0.3333, 0.1667, 0.2119], ["Si", 0.5, 0.5, 0.2119], ["Si", 0.6667, 0.8333, 0.2119], ["Si", 0.5, 1.0, 0.2119], ["Si", 0.6667, 0.3333, 0.2119], ["Si", 0.8333, 0.6667, 0.2119], ["Si", 0.8333, 0.1667, 0.2119], ["C", 0.1667, 0.6667, 0.2252], ["C", 0.3333, 0.0, 0.2252], ["C", 0.1667, 0.1667, 0.2252], ["C", 0.3333, 0.5, 0.2252], ["C", 0.5, 0.8333, 0.2252], ["C", 0.5, 0.3333, 0.2252], ["C", 0.6667, 0.6667, 0.2252], ["C", 0.8333, 0.0, 0.2252], ["C", 0.6667, 0.1667, 0.2252], ["C", 0.8333, 0.5, 0.2252], ["C", 0.0, 0.8333, 0.2252], ["C", 0.0, 0.3333, 0.2252], ["H", 0.1667, 0.6667, 0.2477], ["H", 0.3333, 0.0, 0.2477], ["H", 0.1667, 0.1667, 0.2477], ["H", 0.3333, 0.5, 0.2477], ["H", 0.5, 0.8333, 0.2477], ["H", 0.5, 0.3333, 0.2477], ["H", 0.6667, 0.6667, 0.2477], ["H", 0.8333, 0.0, 0.2477], ["H", 0.6667, 0.1667, 0.2477], ["H", 0.8333, 0.5, 0.2477], ["H", 0.0, 0.8333, 0.2477], ["H", 0.0, 0.3333, 0.2477], ["O", 0.0094, 0.0755, 0.8528], ["O", 0.1253, 0.3295, 0.9054], ["Zr", 0.5168, 0.2016, 0.8237], ["Y", 0.5182, 0.8641, 0.7625], ["Y", 0.818, 0.8091, 0.6395], ["Y", 0.1851, 0.6868, 0.6425], ["N", 0.4095, 0.2428, 0.7866], ["O", 0.246, 0.8773, 0.6729], ["Y", 0.8532, 0.5003, 0.8685], ["Y", 0.8047, 0.7681, 0.769], ["Y", 0.8352, 0.4897, 0.6385], ["O", 0.2898, 0.8371, 0.7765], ["O", 0.3449, 0.6801, 0.9644], ["O", 0.9864, 0.7298, 0.8535], ["N", 0.4932, 0.5096, 0.614], ["O", 0.2973, 0.3547, 0.8472], ["O", 0.8673, 0.7315, 0.9112], ["O", 0.0179, 0.5163, 0.6119], ["N", 0.1052, 0.3129, 0.7899], ["Y", 0.2293, 0.2288, 0.7062], ["Y", 0.9586, 0.1882, 0.7552], ["N", 0.6184, 0.3535, 0.8535], ["N", 0.6541, 0.3089, 0.6137], ["Y", 0.0608, 0.8011, 0.703], ["Y", 0.174, 0.176, 0.817], ["Y", 0.1825, 0.0068, 0.6412], ["O", 0.506, 0.9913, 0.6108], ["O", 0.511, 0.5166, 0.9648], ["O", 0.0954, 0.9557, 0.7879], ["O", 0.8258, 0.1675, 0.9658], ["N", 0.2437, 0.1145, 0.907], ["O", 0.899, 0.3507, 0.7529], ["Y", 0.4489, 0.4866, 0.7701], ["Y", 0.3294, 0.0048, 0.9372], ["Y", 0.6552, 0.0228, 0.9346], ["O", 0.8297, 0.1599, 0.611], ["O", 0.848, 0.2774, 0.6613], ["N", 0.2401, 0.0366, 0.7238], ["Y", 0.019, 0.2145, 0.6397], ["Y", 0.0434, 0.9218, 0.8818], ["O", 0.5021, 0.0137, 0.9662], ["O", 0.6736, 0.8505, 0.9634], ["O", 0.1638, 0.8347, 0.966], ["O", 0.1691, 0.8366, 0.6119], ["N", 0.3264, 0.0368, 0.8425], ["Zr", 0.6535, 0.1479, 0.6354], ["Zr", 0.1367, 0.1653, 0.9356], ["O", 0.0076, 0.0003, 0.9668], ["O", 0.5954, 0.716, 0.7832], ["Y", 0.4376, 0.0272, 0.7026], ["O", 0.4844, 0.9958, 0.908], ["O", 0.2712, 0.7107, 0.8399], ["O", 0.5332, 0.8836, 0.7152], ["Zr", 0.2958, 0.0353, 0.7655], ["Zr", 0.958, 0.1945, 0.8798], ["O", 0.0784, 0.6251, 0.7243], ["Y", 0.9599, 0.3468, 0.9379], ["O", 0.2432, 0.2224, 0.6622], ["O", 0.011, 0.5291, 0.966], ["N", 0.6209, 0.7375, 0.6744], ["Zr", 0.0101, 0.6817, 0.9371], ["Y", 0.4154, 0.6518, 0.7037], ["Zr", 0.4798, 0.6594, 0.636], ["O", 0.4892, 0.4634, 0.9092], ["Y", 0.4742, 0.3289, 0.6411], ["O", 0.6666, 0.4959, 0.6632], ["O", 0.1613, 0.8176, 0.9083], ["O", 0.3329, 0.1592, 0.6107], ["Y", 0.3361, 0.8509, 0.8775], ["Zr", 0.8428, 0.8559, 0.9415], ["O", 0.8074, 0.1906, 0.906], ["O", 0.655, 0.8232, 0.6121], ["O", 0.3043, 0.5962, 0.6645], ["O", 0.8849, 0.4918, 0.9154], ["Y", 0.9297, 0.3545, 0.8105], ["O", 0.3609, 0.6318, 0.7504], ["N", 0.1633, 0.3449, 0.9609], ["O", 0.7095, 0.3607, 0.7141], ["O", 0.0232, 0.2309, 0.7108], ["O", 0.3089, 0.164, 0.9649], ["O", 0.5045, 0.0777, 0.7491], ["O", 0.3232, 0.6494, 0.8961], ["Y", 0.9247, 0.4047, 0.7037], ["O", 0.3386, 0.6828, 0.61], ["O", 0.6921, 0.2152, 0.8007], ["N", 0.8475, 0.6806, 0.9637], ["O", 0.7848, 0.9565, 0.7514], ["Y", 0.7836, 0.9108, 0.7038], ["O", 0.1663, 0.3451, 0.6107], ["Y", 0.6608, 0.486, 0.9368], ["Y", 0.2296, 0.5115, 0.8598], ["Y", 0.6658, 0.3088, 0.7595], ["O", 0.8401, 0.6632, 0.6115], ["O", 0.6647, 0.5246, 0.7583], ["Y", 0.1437, 0.5903, 0.7639], ["O", 0.5148, 0.1531, 0.6644], ["O", 0.6682, 0.3342, 0.9648], ["O", 0.4231, 0.4453, 0.7184], ["O", 0.8398, 0.7555, 0.7229], ["O", 0.989, 0.6041, 0.6719], ["O", 0.9691, 0.9269, 0.6753], ["N", 0.9959, 0.0063, 0.6165], ["Y", 0.6614, 0.5333, 0.7071], ["Y", 0.1479, 0.7993, 0.8191], ["N", 0.9778, 0.3748, 0.8564], ["Y", 0.35, 0.5347, 0.9333], ["Y", 0.4057, 0.2922, 0.878], ["N", 0.9354, 0.0225, 0.9136], ["O", 0.0075, 0.5782, 0.799]]}, "structure_after_r2scan": {"lattice_angstrom": [[9.228, 5.328, 0.0], [-9.228, 5.328, 0.0], [0.0, 0.0, 47.519]], "sites_fractional": [["Si", 0.0023, 0.4983, 0.5771], ["Si", 0.1657, 0.8308, 0.5771], ["Si", 0.9995, 0.0003, 0.5796], ["Si", 0.1678, 0.334, 0.5766], ["Si", 0.3327, 0.6663, 0.5751], ["Si", 0.3311, 0.1624, 0.5763], ["Si", 0.4987, 0.4989, 0.5779], ["Si", 0.6648, 0.8309, 0.5762], ["Si", 0.4986, 0.9943, 0.5762], ["Si", 0.662, 0.3252, 0.5774], ["Si", 0.8342, 0.6638, 0.5763], ["Si", 0.832, 0.1631, 0.576], ["C", 0.1656, 0.6654, 0.5633], ["C", 0.3325, 0.9964, 0.5636], ["C", 0.1654, 0.1649, 0.5641], ["C", 0.3337, 0.4997, 0.5633], ["C", 0.4999, 0.8307, 0.5627], ["C", 0.4985, 0.3314, 0.5642], ["C", 0.6671, 0.6647, 0.5639], ["C", 0.8328, 0.997, 0.564], ["C", 0.6651, 0.1626, 0.5632], ["C", 0.832, 0.4952, 0.5645], ["C", 0.0001, 0.8332, 0.5644], ["C", 0.9992, 0.3314, 0.5636], ["Si", 0.1662, 0.6664, 0.5236], ["Si", 0.333, 0.9991, 0.5238], ["Si", 0.1659, 0.1659, 0.5242], ["Si", 0.3335, 0.4997, 0.5237], ["Si", 0.5003, 0.8331, 0.5233], ["Si", 0.4998, 0.3333, 0.5241], ["Si", 0.6666, 0.6662, 0.5239], ["Si", 0.8336, 0.9992, 0.524], ["Si", 0.6663, 0.166, 0.5236], ["Si", 0.8329, 0.4987, 0.5241], ["Si", 0.0002, 0.834, 0.5243], ["Si", 0.9998, 0.3331, 0.5238], ["C", 0.1667, 0.5, 0.5106], ["C", 0.3333, 0.8333, 0.5106], ["C", 0.1667, 1.0, 0.5106], ["C", 0.3333, 0.3333, 0.5106], ["C", 0.5, 0.6667, 0.5106], ["C", 0.5, 0.1667, 0.5106], ["C", 0.6667, 0.5, 0.5106], ["C", 0.8333, 0.8333, 0.5106], ["C", 0.6667, 1.0, 0.5106], ["C", 0.8333, 0.3333, 0.5106], ["C", 0.0, 0.6667, 0.5106], ["C", 0.0, 0.1667, 0.5106], ["Si", 0.1667, 0.5, 0.4707], ["Si", 0.3333, 0.8333, 0.4707], ["Si", 0.1667, 1.0, 0.4707], ["Si", 0.3333, 0.3333, 0.4707], ["Si", 0.5, 0.6667, 0.4707], ["Si", 0.5, 0.1667, 0.4707], ["Si", 0.6667, 0.5, 0.4707], ["Si", 0.8333, 0.8333, 0.4707], ["Si", 0.6667, 1.0, 0.4707], ["Si", 0.8333, 0.3333, 0.4707], ["Si", 0.0, 0.6667, 0.4707], ["Si", 0.0, 0.1667, 0.4707], ["C", 0.1667, 0.6667, 0.4575], ["C", 0.3333, 0.0, 0.4575], ["C", 0.1667, 0.1667, 0.4575], ["C", 0.3333, 0.5, 0.4575], ["C", 0.5, 0.8333, 0.4575], ["C", 0.5, 0.3333, 0.4575], ["C", 0.6667, 0.6667, 0.4575], ["C", 0.8333, 0.0, 0.4575], ["C", 0.6667, 0.1667, 0.4575], ["C", 0.8333, 0.5, 0.4575], ["C", 0.0, 0.8333, 0.4575], ["C", 0.0, 0.3333, 0.4575], ["Si", 0.1667, 0.6667, 0.4177], ["Si", 0.3333, 0.0, 0.4177], ["Si", 0.1667, 0.1667, 0.4177], ["Si", 0.3333, 0.5, 0.4177], ["Si", 0.5, 0.8333, 0.4177], ["Si", 0.5, 0.3333, 0.4177], ["Si", 0.6667, 0.6667, 0.4177], ["Si", 0.8333, 0.0, 0.4177], ["Si", 0.6667, 0.1667, 0.4177], ["Si", 0.8333, 0.5, 0.4177], ["Si", 0.0, 0.8333, 0.4177], ["Si", 0.0, 0.3333, 0.4177], ["C", 1.0, 0.5, 0.4046], ["C", 0.1667, 0.8333, 0.4046], ["C", 0.0, 0.0, 0.4046], ["C", 0.1667, 0.3333, 0.4046], ["C", 0.3333, 0.6667, 0.4046], ["C", 0.3333, 0.1667, 0.4046], ["C", 0.5, 0.5, 0.4046], ["C", 0.6667, 0.8333, 0.4046], ["C", 0.5, 1.0, 0.4046], ["C", 0.6667, 0.3333, 0.4046], ["C", 0.8333, 0.6667, 0.4046], ["C", 0.8333, 0.1667, 0.4046], ["Si", 1.0, 0.5, 0.3648], ["Si", 0.1667, 0.8333, 0.3648], ["Si", 0.0, 0.0, 0.3648], ["Si", 0.1667, 0.3333, 0.3648], ["Si", 0.3333, 0.6667, 0.3648], ["Si", 0.3333, 0.1667, 0.3648], ["Si", 0.5, 0.5, 0.3648], ["Si", 0.6667, 0.8333, 0.3648], ["Si", 0.5, 1.0, 0.3648], ["Si", 0.6667, 0.3333, 0.3648], ["Si", 0.8333, 0.6667, 0.3648], ["Si", 0.8333, 0.1667, 0.3648], ["C", 0.1667, 0.6667, 0.3515], ["C", 0.3333, 0.0, 0.3515], ["C", 0.1667, 0.1667, 0.3515], ["C", 0.3333, 0.5, 0.3515], ["C", 0.5, 0.8333, 0.3515], ["C", 0.5, 0.3333, 0.3515], ["C", 0.6667, 0.6667, 0.3515], ["C", 0.8333, 0.0, 0.3515], ["C", 0.6667, 0.1667, 0.3515], ["C", 0.8333, 0.5, 0.3515], ["C", 0.0, 0.8333, 0.3515], ["C", 0.0, 0.3333, 0.3515], ["H", 0.1667, 0.6667, 0.329], ["H", 0.3333, 0.0, 0.329], ["H", 0.1667, 0.1667, 0.329], ["H", 0.3333, 0.5, 0.329], ["H", 0.5, 0.8333, 0.329], ["H", 0.5, 0.3333, 0.329], ["H", 0.6667, 0.6667, 0.329], ["H", 0.8333, 0.0, 0.329], ["H", 0.6667, 0.1667, 0.329], ["H", 0.8333, 0.5, 0.329], ["H", 0.0, 0.8333, 0.329], ["H", 0.0, 0.3333, 0.329], ["Si", 0.0019, 0.5056, 0.001], ["Si", 0.1664, 0.8338, 0.001], ["Si", 0.0031, 0.0017, 0.0021], ["Si", 0.1671, 0.3373, 0.9972], ["Si", 0.3349, 0.6694, 0.9985], ["Si", 0.3297, 0.1683, 0.9991], ["Si", 0.5011, 0.5029, 0.9996], ["Si", 0.665, 0.8351, 0.9998], ["Si", 0.5005, 0.0031, 0.0005], ["Si", 0.6661, 0.3319, 0.9994], ["Si", 0.8348, 0.6676, 0.0002], ["Si", 0.8322, 0.1681, 0.0005], ["C", 0.1692, 0.6692, 0.0134], ["C", 0.3328, 0.0025, 0.0129], ["C", 0.1665, 0.1709, 0.0131], ["C", 0.3337, 0.5018, 0.0123], ["C", 0.5005, 0.8356, 0.0128], ["C", 0.4992, 0.334, 0.0122], ["C", 0.6676, 0.6697, 0.0128], ["C", 0.8335, 0.0008, 0.0129], ["C", 0.6668, 0.1676, 0.0137], ["C", 0.8324, 0.5001, 0.0133], ["C", 0.0007, 0.8342, 0.014], ["C", 0.0004, 0.336, 0.0123], ["Si", 0.1675, 0.667, 0.053], ["Si", 0.3332, 0.0006, 0.0528], ["Si", 0.1671, 0.1682, 0.0528], ["Si", 0.333, 0.4999, 0.0522], ["Si", 0.5, 0.8332, 0.0527], ["Si", 0.4995, 0.3332, 0.0524], ["Si", 0.6666, 0.6672, 0.0527], ["Si", 0.8329, 0.9998, 0.053], ["Si", 0.6667, 0.167, 0.0531], ["Si", 0.8328, 0.4997, 0.0529], ["Si", 0.0, 0.8331, 0.0534], ["Si", 0.0004, 0.3339, 0.0525], ["C", 0.1667, 0.5, 0.0661], ["C", 0.3333, 0.8333, 0.0661], ["C", 0.1667, 1.0, 0.0661], ["C", 0.3333, 0.3333, 0.0661], ["C", 0.5, 0.6667, 0.0661], ["C", 0.5, 0.1667, 0.0661], ["C", 0.6667, 0.5, 0.0661], ["C", 0.8333, 0.8333, 0.0661], ["C", 0.6667, 1.0, 0.0661], ["C", 0.8333, 0.3333, 0.0661], ["C", 0.0, 0.6667, 0.0661], ["C", 0.0, 0.1667, 0.0661], ["Si", 0.1667, 0.5, 0.106], ["Si", 0.3333, 0.8333, 0.106], ["Si", 0.1667, 1.0, 0.106], ["Si", 0.3333, 0.3333, 0.106], ["Si", 0.5, 0.6667, 0.106], ["Si", 0.5, 0.1667, 0.106], ["Si", 0.6667, 0.5, 0.106], ["Si", 0.8333, 0.8333, 0.106], ["Si", 0.6667, 1.0, 0.106], ["Si", 0.8333, 0.3333, 0.106], ["Si", 0.0, 0.6667, 0.106], ["Si", 0.0, 0.1667, 0.106], ["C", 0.1667, 0.6667, 0.1192], ["C", 0.3333, 0.0, 0.1192], ["C", 0.1667, 0.1667, 0.1192], ["C", 0.3333, 0.5, 0.1192], ["C", 0.5, 0.8333, 0.1192], ["C", 0.5, 0.3333, 0.1192], ["C", 0.6667, 0.6667, 0.1192], ["C", 0.8333, 0.0, 0.1192], ["C", 0.6667, 0.1667, 0.1192], ["C", 0.8333, 0.5, 0.1192], ["C", 0.0, 0.8333, 0.1192], ["C", 0.0, 0.3333, 0.1192], ["Si", 0.1667, 0.6667, 0.159], ["Si", 0.3333, 0.0, 0.159], ["Si", 0.1667, 0.1667, 0.159], ["Si", 0.3333, 0.5, 0.159], ["Si", 0.5, 0.8333, 0.159], ["Si", 0.5, 0.3333, 0.159], ["Si", 0.6667, 0.6667, 0.159], ["Si", 0.8333, 0.0, 0.159], ["Si", 0.6667, 0.1667, 0.159], ["Si", 0.8333, 0.5, 0.159], ["Si", 0.0, 0.8333, 0.159], ["Si", 0.0, 0.3333, 0.159], ["C", 1.0, 0.5, 0.1721], ["C", 0.1667, 0.8333, 0.1721], ["C", 0.0, 0.0, 0.1721], ["C", 0.1667, 0.3333, 0.1721], ["C", 0.3333, 0.6667, 0.1721], ["C", 0.3333, 0.1667, 0.1721], ["C", 0.5, 0.5, 0.1721], ["C", 0.6667, 0.8333, 0.1721], ["C", 0.5, 1.0, 0.1721], ["C", 0.6667, 0.3333, 0.1721], ["C", 0.8333, 0.6667, 0.1721], ["C", 0.8333, 0.1667, 0.1721], ["Si", 1.0, 0.5, 0.2119], ["Si", 0.1667, 0.8333, 0.2119], ["Si", 0.0, 0.0, 0.2119], ["Si", 0.1667, 0.3333, 0.2119], ["Si", 0.3333, 0.6667, 0.2119], ["Si", 0.3333, 0.1667, 0.2119], ["Si", 0.5, 0.5, 0.2119], ["Si", 0.6667, 0.8333, 0.2119], ["Si", 0.5, 1.0, 0.2119], ["Si", 0.6667, 0.3333, 0.2119], ["Si", 0.8333, 0.6667, 0.2119], ["Si", 0.8333, 0.1667, 0.2119], ["C", 0.1667, 0.6667, 0.2252], ["C", 0.3333, 0.0, 0.2252], ["C", 0.1667, 0.1667, 0.2252], ["C", 0.3333, 0.5, 0.2252], ["C", 0.5, 0.8333, 0.2252], ["C", 0.5, 0.3333, 0.2252], ["C", 0.6667, 0.6667, 0.2252], ["C", 0.8333, 0.0, 0.2252], ["C", 0.6667, 0.1667, 0.2252], ["C", 0.8333, 0.5, 0.2252], ["C", 0.0, 0.8333, 0.2252], ["C", 0.0, 0.3333, 0.2252], ["H", 0.1667, 0.6667, 0.2477], ["H", 0.3333, 0.0, 0.2477], ["H", 0.1667, 0.1667, 0.2477], ["H", 0.3333, 0.5, 0.2477], ["H", 0.5, 0.8333, 0.2477], ["H", 0.5, 0.3333, 0.2477], ["H", 0.6667, 0.6667, 0.2477], ["H", 0.8333, 0.0, 0.2477], ["H", 0.6667, 0.1667, 0.2477], ["H", 0.8333, 0.5, 0.2477], ["H", 0.0, 0.8333, 0.2477], ["H", 0.0, 0.3333, 0.2477], ["O", 0.9995, 0.0549, 0.8526], ["O", 0.1226, 0.3166, 0.9049], ["Zr", 0.5099, 0.177, 0.8243], ["Y", 0.5076, 0.839, 0.7623], ["Y", 0.8171, 0.8069, 0.6384], ["Y", 0.181, 0.6722, 0.6421], ["N", 0.4049, 0.2185, 0.7865], ["O", 0.2426, 0.8592, 0.673], ["Y", 0.8501, 0.4762, 0.8692], ["Y", 0.7966, 0.7419, 0.7693], ["Y", 0.83, 0.4871, 0.638], ["O", 0.2814, 0.8098, 0.7763], ["O", 0.3406, 0.6732, 0.9645], ["O", 0.9857, 0.7075, 0.8548], ["N", 0.4979, 0.5075, 0.6142], ["O", 0.2931, 0.3325, 0.8472], ["O", 0.8707, 0.7297, 0.912], ["O", 0.0123, 0.5083, 0.6119], ["N", 0.0965, 0.2858, 0.79], ["Y", 0.221, 0.206, 0.7067], ["Y", 0.9447, 0.1591, 0.756], ["N", 0.6136, 0.3282, 0.8538], ["N", 0.6509, 0.3045, 0.614], ["Y", 0.0565, 0.7777, 0.7027], ["Y", 0.1672, 0.1527, 0.818], ["Y", 0.1825, 0.9965, 0.6415], ["O", 0.5057, 0.9869, 0.6107], ["O", 0.5116, 0.5121, 0.965], ["O", 0.0871, 0.9287, 0.7879], ["O", 0.8253, 0.164, 0.9658], ["N", 0.2358, 0.0975, 0.907], ["O", 0.8868, 0.3215, 0.7521], ["Y", 0.44, 0.4625, 0.7698], ["Y", 0.3269, 0.9931, 0.9375], ["Y", 0.6556, 0.0182, 0.9349], ["O", 0.8287, 0.1587, 0.6108], ["O", 0.8409, 0.2558, 0.6624], ["N", 0.2349, 0.0149, 0.7241], ["Y", 0.0173, 0.2076, 0.6389], ["Y", 0.0373, 0.905, 0.8826], ["O", 0.502, 0.009, 0.9661], ["O", 0.6718, 0.8458, 0.9636], ["O", 0.1593, 0.8281, 0.9661], ["O", 0.1662, 0.8282, 0.612], ["N", 0.3179, 0.0125, 0.8417], ["Zr", 0.6495, 0.1419, 0.6355], ["Zr", 0.1364, 0.1579, 0.9356], ["O", 0.0071, 0.9961, 0.9669], ["O", 0.586, 0.6904, 0.7825], ["Y", 0.4343, 0.0116, 0.7027], ["O", 0.4809, 0.9821, 0.9079], ["O", 0.2676, 0.688, 0.8405], ["O", 0.5181, 0.8606, 0.7158], ["Zr", 0.2882, 0.0102, 0.7661], ["Zr", 0.9513, 0.1769, 0.8806], ["O", 0.0626, 0.5981, 0.7249], ["Y", 0.96, 0.3404, 0.938], ["O", 0.2376, 0.2099, 0.6628], ["O", 0.008, 0.521, 0.9661], ["N", 0.6218, 0.7353, 0.6732], ["Zr", 0.0065, 0.673, 0.9379], ["Y", 0.4135, 0.6345, 0.703], ["Zr", 0.4803, 0.6563, 0.6354], ["O", 0.4817, 0.443, 0.9095], ["Y", 0.4673, 0.3216, 0.641], ["O", 0.66, 0.4784, 0.6644], ["O", 0.1604, 0.8035, 0.9088], ["O", 0.3282, 0.1528, 0.6107], ["Y", 0.3299, 0.8289, 0.8787], ["Zr", 0.842, 0.8503, 0.9425], ["O", 0.804, 0.1868, 0.9056], ["O", 0.654, 0.821, 0.6116], ["O", 0.3027, 0.5824, 0.6641], ["O", 0.8817, 0.4835, 0.9156], ["Y", 0.9241, 0.3304, 0.8112], ["O", 0.3508, 0.6041, 0.7497], ["N", 0.162, 0.3383, 0.9608], ["O", 0.6926, 0.3292, 0.7147], ["O", 0.0047, 0.1836, 0.7115], ["O", 0.3092, 0.158, 0.9646], ["O", 0.4972, 0.0529, 0.7499], ["O", 0.3245, 0.6337, 0.8965], ["Y", 0.9098, 0.3802, 0.7039], ["O", 0.3374, 0.6781, 0.6099], ["O", 0.6861, 0.1881, 0.8016], ["N", 0.8426, 0.6729, 0.964], ["O", 0.7755, 0.9285, 0.7514], ["Y", 0.7936, 0.8981, 0.704], ["O", 0.1669, 0.3421, 0.6107], ["Y", 0.658, 0.4769, 0.9374], ["Y", 0.2276, 0.4898, 0.8612], ["Y", 0.6548, 0.2818, 0.7607], ["O", 0.8384, 0.6596, 0.6113], ["O", 0.6572, 0.5001, 0.7586], ["Y", 0.136, 0.5672, 0.7638], ["O", 0.5026, 0.1381, 0.6639], ["O", 0.6669, 0.328, 0.9651], ["O", 0.4176, 0.424, 0.7183], ["O", 0.8329, 0.7318, 0.723], ["O", 0.984, 0.5826, 0.6721], ["O", 0.9695, 0.9033, 0.6749], ["N", 0.9965, 0.0031, 0.6164], ["Y", 0.6547, 0.508, 0.7084], ["Y", 0.1415, 0.774, 0.8201], ["N", 0.9766, 0.3581, 0.8563], ["Y", 0.3505, 0.5256, 0.9349], ["Y", 0.4037, 0.2739, 0.8786], ["N", 0.9289, 0.0159, 0.9139], ["O", 0.0, 0.5524, 0.7989]]}, "definitions": "The barrier for holes is the channel's valence edge less the insulator's, and that for electrons is the insulator's conduction edge less the channel's. By our own rule, the glass's valence edge passes over one filled level for every 20 anions, which in oxides usually puts it 0.2 to 0.7 eV under the highest, and with nitrogen can put it further. Its conduction edge passes over up to as many empty levels that are spread over fewer than ten atoms.", "run_times": ["r²SCAN and HSE06 on the channel's crystal (8 atoms): 8 s on 16 vCPUs (Intel Xeon).", "melt, quench and vibrations of the glass with PET-MAD, 6 runs (98 atoms): 1,208 to 3,097 s each on 4 vCPUs (AMD EPYC).", "r²SCAN relaxation of the glass in the DFT code, 6 runs (98 atoms): 235 to 694 s each on 16 vCPUs (Intel Xeon).", "levels of the glass in the DFT code, once with HSE06 and twice with dielectric-dependent PBE0, 6 runs (98 atoms): 285 to 454 s each on 16 vCPUs (AMD EPYC, Intel Xeon).", "melt and quench of the insulator on the channel with PET-MAD, 10 runs (277 atoms): 900 to 1,096 s each on 16 vCPUs (AMD EPYC, Intel Xeon).", "r²SCAN relaxation of the stack in the DFT code, 10 runs (373 atoms): 287 to 965 s each on 16 vCPUs (Intel Xeon)."]}